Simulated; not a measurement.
{"formula": "MgO2", "space_group": "Pa-3", "property": "Seebeck coefficient against doping and temperature", "of": {"carriers": "holes"}, "method": {"name": "Boltzmann equation at a constant relaxation time, on r²SCAN's bands with spin–orbit coupling", "program": "The DFT code and BoltzTraP2 26.3.1"}, "notes": ["BoltzTraP2 interpolated the bands from 214 k-points that symmetry leaves distinct, and misses further points near the edges by about 1 meV.", "Each mass is that of one parabolic band with as many holes and the same conductivity or Seebeck coefficient.", "While one sign of carrier conducts, the coefficient depends on how the relaxation time changes with energy, and not on its length. The second set of values has scattering in proportion to the density of states, which in doped crystals missed measurements by more, nearly always falling short, and sometimes had the wrong sign.", "Doping only moves the Fermi level in the static crystal's bands, which is crude at 10²¹ per cm³. Phonon drag and polarons are left out, and whether the crystal can be so doped or so heated isn't calculated.", "The remaining notes are on the crystal's structure and ground state.", "The gap in r²SCAN is typically 20 to 30% too narrow, by our tests."], "caution": "Some of these results are doubtful; see the notes after them.", "values": {"net_doping_per_cm3": [1e+18, 1e+19, 1e+20, 1e+21], "seebeck_coefficient_microvolt_per_K": {"300 K": [768, 570, 372, 182], "600 K": [845, 646, 448, 252], "900 K": [884, 686, 488, 290]}, "seebeck_coefficient_with_scattering_by_density_of_states_microvolt_per_K": {"300 K": [732, 534, 337, 152], "600 K": [808, 610, 412, 217], "900 K": [846, 648, 449, 252]}, "conductivity_over_relaxation_time_1e18_per_ohm_m_s": {"300 K": [0.0071, 0.071, 0.71, 7.1], "600 K": [0.007, 0.07, 0.7, 6.9], "900 K": [0.0064, 0.064, 0.64, 6.3]}, "fermi_level_below_the_valence_band_top_eV": {"300 K": [-0.17, -0.11, -0.05, 0.02], "600 K": [-0.39, -0.27, -0.15, -0.02], "900 K": [-0.63, -0.45, -0.27, -0.08]}, "conductivity_mass_in_electron_masses": {"300 K": [4.0, 4.0, 4.0, 4.0], "600 K": [4.0, 4.0, 4.0, 4.1], "900 K": [4.4, 4.4, 4.4, 4.4]}, "seebeck_mass_in_electron_masses": {"300 K": [8.4, 8.4, 8.4, 8.2], "600 K": [7.6, 7.6, 7.6, 7.4], "900 K": [6.9, 6.9, 6.9, 6.8]}, "highest_power_factor_over_relaxation_time_1e10_W_per_m_K2_s": {"300 K": 23, "600 K": 44, "900 K": 53}, "doping_at_that_power_factor_per_cm3": {"300 K": 1e+21, "600 K": 1e+21, "900 K": 1e+21}, "seebeck_coefficient_at_that_power_factor_microvolt_per_K": {"300 K": 182, "600 K": 252, "900 K": 290}, "gap_of_these_bands_eV": 4.69}, "structure": {"cell": {"a": 4.834}, "sites": [["Mg", "4a", 0, 0, 0], ["O", "8c", 0.4112, 0.4112, 0.4112]], "relaxed_in": "r²SCAN", "starting_structure": "a calculated one from the Materials Project"}, "ground_state": {"method": "r²SCAN", "program": "dft", "energy_above_hull_meV_per_atom": 121, "magnetic_order": "none"}, "notes_on_the_results": {"notes": ["The bands have a gap of 4.69 eV, against a gap of 4.69 eV without spin–orbit coupling.", "Within 0.3 eV of their top, the valence bands have maxima at Γ (one valley, shared by 2 bands).", "The highest power factor is sought among the dopings of 10¹⁷ to 10²¹ per cm³ that give the coefficient the carriers' own sign, and leave the Fermi level within 0.5 eV of the gap. At 300, 600 and 900 K it is still rising at one of those limits."], "on_the_method": {"known_error": "In our only tests with gaps over 1 eV in r²SCAN, on three oxides and TiCoSb, whose gaps reach 2.2 eV, it fell short of all 14 measured coefficients, typically by a third."}}, "run_times": {"this_property": ["r²SCAN+SOC single point with band energies, 3 runs (12 atoms, 5×5×5 k-mesh): from 7 s (bands at 53 k-points) to 14 s (bands at 166 k-points) on 16 vCPUs (AMD EPYC), summing to 29 s.", "BoltzTraP2, band interpolation and Boltzmann transport (12 atoms, 12 bands, 214 irreducible k-points): 8 s on 4 vCPUs (AMD EPYC).", "BoltzTraP2, band interpolation and search for valleys (12 atoms, 12 bands, 214 irreducible k-points): 4 s on 4 vCPUs (AMD EPYC).", "Together these used 8.5 vCPU-minutes."]}}